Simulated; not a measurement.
{"formula": "Pt2CdZn", "space_group": "P4/mmm", "property": "phonon spectrum", "method": {"name": "harmonic phonons by finite displacements in r²SCAN", "program": "The DFT code for the forces and phonopy 4.13 for the interpolation, with our own scripts for the force constants and sums", "known_error": "In our tests on crystals that r²SCAN makes metals without moments, the entropy at 298 K was typically 2% from the measured one and at worst 13% too low (13 crystals), the highest optical frequency at Γ, without any longitudinal shift, typically 4% and at worst 14% (14), and the zone's boundary wasn't tested."}, "notes": ["The force constants are from frozen waves at 12 distinct wavevectors, on a superlattice that is at least 11 Å across.", "The electrons are smeared by 0.15 eV, which weakens any anomaly that comes from the Fermi surface.", "The sums over the modes are given whether or not the crystal survives to each temperature, and leave out anharmonicity, thermal expansion and the electrons' part.", "The k-points can move a metal's low modes far: in our tests a denser mesh raised one by half in one metal, and made a large imaginary one real in another.", "An instability that the Fermi surface causes between the calculated wavevectors could be missed, as could a weak one to a uniform strain.", "The Debye temperature is that of a Debye spectrum with the same mean frequency, and can lie far from the usual one, which rests on the sound waves.", "The dispersion's lines are in the reciprocal axes of the conventional cell, and run from Γ up to the wave that doubles the primitive cell. A point with * is interpolated, which is least sure for the lowest branches, and can make a real mode imaginary.", "The values leave out spin–orbit coupling."], "values": {"has_imaginary_modes": false, "highest_frequency_cm-1": 216, "optical_frequencies_at_gamma_cm-1": [73, 73, 99, 99, 116, 162, 170, 170, 209], "frequencies_at_zone_boundary_cm-1": {"Z": [42, 42, 53, 53, 79, 80, 104, 104, 167, 170, 170, 211], "X": [63, 69, 80, 86, 90, 92, 136, 140, 156, 182, 206, 216], "R": [77, 80, 88, 88, 92, 92, 94, 156, 161, 180, 202, 215], "M": [95, 95, 101, 104, 118, 129, 129, 165, 165, 176, 209, 209], "A": [100, 102, 103, 103, 119, 119, 120, 170, 170, 176, 208, 208]}, "dispersion_cm-1": {"(ζ, 0, 0)": {"ζ = 0": [0, 0, 0, 73, 73, 99, 99, 116, 162, 170, 170, 209], "ζ = 1/8*": [26, 31, 55, 75, 76, 93, 97, 127, 159, 169, 179, 206], "ζ = 1/4": [51, 59, 76, 78, 80, 93, 102, 151, 153, 164, 196, 202], "ζ = 3/8*": [68, 71, 71, 82, 86, 88, 127, 145, 158, 173, 203, 210], "ζ = 1/2": [63, 69, 80, 86, 90, 92, 136, 140, 156, 182, 206, 216]}, "(ζ, ζ, 0)": {"ζ = 0": [0, 0, 0, 73, 73, 99, 99, 116, 162, 170, 170, 209], "ζ = 1/8*": [39, 43, 73, 75, 80, 85, 110, 128, 156, 175, 178, 203], "ζ = 1/4": [69, 76, 78, 79, 98, 110, 134, 144, 146, 187, 192, 196], "ζ = 3/8*": [88, 90, 96, 103, 104, 120, 130, 157, 163, 186, 202, 204], "ζ = 1/2": [95, 95, 101, 104, 118, 129, 129, 165, 165, 176, 209, 209]}, "(0, 0, ζ)": {"ζ = 0": [0, 0, 0, 73, 73, 99, 99, 116, 162, 170, 170, 209], "ζ = 1/8*": [12, 12, 22, 71, 71, 100, 100, 113, 162, 170, 170, 209], "ζ = 1/4*": [24, 24, 43, 66, 66, 102, 102, 106, 165, 170, 170, 210], "ζ = 3/8*": [35, 35, 58, 58, 62, 94, 104, 104, 167, 170, 170, 211], "ζ = 1/2": [42, 42, 53, 53, 79, 80, 104, 104, 167, 170, 170, 211]}}, "density_of_states": {"bin_width_cm-1": 20, "percent_of_modes": [0, 1, 4, 13, 23, 12, 6, 10, 11, 10, 10]}, "mean_frequency_cm-1": 125, "mean_frequency_by_element_cm-1": {"Pt": 100, "Cd": 127, "Zn": 174}, "debye_temperature_of_the_mean_frequency_K": 241, "widest_gap_cm-1": 0, "zero_point_energy_meV_per_atom": 23.3, "vibrational_free_energy_meV_per_atom": {"50 K": 22, "100 K": 17, "200 K": -8, "298 K": -44, "600 K": -199, "1000 K": -464}, "vibrational_entropy_J_per_K_mol_atoms": {"50 K": 5.4, "100 K": 15.7, "200 K": 30.5, "298 K": 40.0, "600 K": 57.1, "1000 K": 69.8}, "isochoric_heat_capacity_J_per_K_mol_atoms": {"50 K": 10.5, "100 K": 18.9, "200 K": 23.1, "298 K": 24.1, "600 K": 24.7, "1000 K": 24.9}, "isochoric_specific_heat_at_298_K_J_per_g_K": 0.17, "mean_on_site_force_constant_N_per_m": {"Pt": 132, "Cd": 116, "Zn": 123}, "rms_displacement_along_one_axis_at_298_K_Å": {"Pt": 0.076, "Cd": 0.079, "Zn": 0.08}, "rms_displacement_along_one_axis_at_0_K_Å": {"Pt": 0.031, "Cd": 0.036, "Zn": 0.041}, "rms_displacement_by_axis_at_298_K_Å": {"Pt": {"c": 0.078, "perpendicular to c": 0.075}, "Cd": {"c": 0.081, "perpendicular to c": 0.078}, "Zn": {"c": 0.081, "perpendicular to c": 0.08}}}, "structure": {"cell": {"a": 2.924, "c": 7.272}, "sites": [["Pt", "2g", 0, 0, 0.2755], ["Cd", "1c", 0.5, 0.5, 0], ["Zn", "1d", 0.5, 0.5, 0.5]], "relaxed_in": "r²SCAN", "starting_structure": "a measured one from the Crystallography Open Database"}, "ground_state": {"method": "r²SCAN", "program": "dft", "energy_above_hull_meV_per_atom": 0, "magnetic_order": "none"}, "notes_on_the_results": {"notes": ["The zone's boundary is listed only where a wave doubles the cell. The softest mode there has 85% of its kinetic energy on Pt and 15% on Zn, and moves the atoms mostly perpendicular to c.", "The spectrum has no gap wider than 6 cm⁻¹."]}, "run_times": {"this_property": ["r²SCAN single point (4 atoms, 2,304 k-points): 18 s on 4 vCPUs (Intel Xeon).", "r²SCAN single point, 30 runs: from 20 s (4 atoms, 2,304 k-points) to 2.0 min (16 atoms, 576 k-points) on 16 vCPUs, summing to 31 min.", "phonopy, phonon spectrum and thermal properties from given force constants (4 atoms): 2 s on 4 vCPUs (Intel Xeon).", "phonopy, phonon density of states from given force constants (4 atoms): 1 s on 4 vCPUs (Intel Xeon).", "phonopy, phonon dispersion from given force constants (4 atoms): 2 s on 4 vCPUs (Intel Xeon).", "Together these used 8.3 vCPU-hours."]}}